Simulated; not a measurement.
{"material": "Ni(111) on La₂SiO₅(100) (X1 oxyorthosilicate structure)", "family": "metal films on oxides and halides", "design": {"metal": "Ni(111)", "substrate": "La2SiO5(100)"}, "interface": "Ni(111) on La₂SiO₅(100) (X1 oxyorthosilicate structure)", "metal_structure": "fcc", "model": "A clean film on a clean face, at 0 K. It is strained to a common cell with at least six of its atoms to a layer, and never to a smaller one or a multiple of that, even where the two lattices match, so it usually meets the face at many different sites. The work of adhesion is the work to part them, or twice the metal's surface energy if that is less. The contact angle follows from it by the Young–Dupré equation.", "method": "r²SCAN+rVV10 with PAW at 450 eV, in the DFT code. The learned potential PET-MAD searched for the face's reconstruction and the film's placing, and DFT relaxed the lowest that it found, with the ceramic's lower half held and the film's outer layers rigid. There is no dipole correction. Each material's crystal and surface energy, and an insulator's band edges, were calculated once beforehand, and aren't among this design's timed runs.", "check_against_measurements": {"summary": "The work of adhesion was compared with published wetting, mostly read at second hand (Harding 1970, Ogino 1973, Li 1992, Gladkikh 2015, and others). Nearly all is of liquid drops, whose works were divided by 0.78, the median ratio of the liquids' measured tensions to the calculated surface energies. On 46 pairs, changes were 0.73 J/m² off, against 0.84 for predicting none, but changes of substrate alone were no better than predicting none, and Fe, Co and Ni on silica came out about 1 J/m² too low. So the least change is supported only for a change of metal. A single contact angle, fitted to all pairs, does better, at 0.60. Pairs that reacted in the laboratory were left out, though some are allowed here, such as Ti on MgO. The angle was not scored, and the height and the barrier are unchecked. Three pairs that were found later, on Y₂O₃ and BaTiO₃, were missed by 0.4 to 0.6 J/m², and leave those figures nearly as they are. Only 16 of the listed crystals were compared, so the rest are unchecked, as are films of Sb, Bi and compounds.", "properties": {"work of adhesion": {"bar": "missed, with an error in a change of 0.73 J/m² where at most 0.45 was allowed, and 73% of signs right where 80% were needed", "least_change_taken_as_resolved": "0.8 J/m²"}}, "failed": {"a work of adhesion's change between two substrates": "an error in a change of 0.68 J/m², against a bar of 0.45 and 0.60 for predicting no change"}}, "warnings": ["The pair was screened for reactions by a potential with no spin, which can miss this metal's."], "work_of_adhesion_J_per_m2": 1.19, "work_to_part_J_per_m2": 1.19, "work_to_part_before_sides_relax_J_per_m2": 1.7, "work_to_part_by_PET_MAD_J_per_m2": 0.87, "given_back_as_sides_relax_J_per_m2": {"film": 0.23, "ceramic": 0.28}, "contact_angle_degrees": 121, "metal_surface_energy_J_per_m2": 2.47, "ceramic_surface_energy_mean_of_both_faces_J_per_m2": 1.08, "first_layer_above_highest_ceramic_atom_angstrom": 2.08, "first_layer_to_nearest_ceramic_atom": {"Ni–O": {"least_angstrom": 1.99, "mean_angstrom": 2.75, "film_atoms": 20, "film_atoms_near_the_least": 7, "near_means_within_angstrom": 0.35}, "Ni–La": {"least_angstrom": 2.69, "mean_angstrom": 3.29, "film_atoms": 20, "film_atoms_near_the_least": 6, "near_means_within_angstrom": 0.35}, "Ni–Si": {"least_angstrom": 3.0, "mean_angstrom": 3.68, "film_atoms": 20, "film_atoms_near_the_least": 6, "near_means_within_angstrom": 0.35}}, "in_the_top_angstrom_of_a_cell_of_the_bare_face": "6 O, 2 La and 2 Si", "area_angstrom2": 104.9, "film_principal_strains": [0.0572, -0.046], "angle_as_laid_between_film_shortest_in_plane_bond_and_face_shortest_repeat_degrees": 8.6, "k_mesh": [3, 3, 1], "electron_barrier_with_HSE06_edges_eV": 2.74, "ceramic_HSE06_gap_on_its_mesh_eV": 6.28, "barrier_range_over_the_middle_atoms_eV": 0.73, "barrier_definition": "The bulk's HSE06 conduction edge, lined up on the electrostatic potential at the slab's middle atoms, less the slab's r²SCAN+rVV10 Fermi level. The range is the span of those atoms' line-ups. That span is between single sites of a thin, relaxed slab, and isn't the mean's error. In 173 test designs the innermost atoms alone moved the mean by at most about 0.25 eV.", "bulk_HSE06_and_r2SCAN_edges_seconds_on_16_CPUs": 377, "crystals": ["La₂SiO₅ is indexed in P21/c, with a = 9.288 Å, b = 7.463 Å, c = 7.031 Å, β = 108.5°, as DFT relaxed it. It started from the Materials Project's entry mp-5152, which PET-MAD relaxed first."], "structure_relaxed_by_PET_MAD": {"cell_angstrom": [[-7.463, 7.031, 0.0], [-7.463, -7.031, 0.0], [0.0, 0.0, 26.056]], "elements": ["O", "O", "O", "O", "La", "La", "La", "La", "O", "O", "O", "O", "Si", "Si", "Si", "Si", "O", "O", "O", "O", "O", "O", "O", "O", "O", "O", "O", "O", "La", "La", "La", "La", "La", "La", "La", "La", "O", "O", "O", "O", "O", "O", "O", "O", "O", "O", "O", "O", "Si", "Si", "Si", "Si", "O", "O", "O", "O", "La", "La", "La", "La", "O", "O", "O", "O", "Ni", "Ni", "Ni", "Ni", "Ni", "Ni", "Ni", "Ni", "Ni", "Ni", "Ni", "Ni", "Ni", "Ni", "Ni", "Ni", "Ni", "Ni", "Ni", "Ni", "Ni", "Ni", "Ni", "Ni", "Ni", "Ni", "Ni", "Ni", "Ni", "Ni", "Ni", "Ni", "Ni", "Ni", "Ni", "Ni", "Ni", "Ni", "Ni", "Ni", "Ni", "Ni", "Ni", "Ni", "Ni", "Ni", "Ni", "Ni", "Ni", "Ni", "Ni", "Ni", "Ni", "Ni", "Ni", "Ni", "Ni", "Ni", "Ni", "Ni", "Ni", "Ni", "Ni", "Ni", "Ni", "Ni", "Ni", "Ni", "Ni", "Ni", "Ni", "Ni", "Ni", "Ni", "Ni", "Ni", "Ni", "Ni", "Ni", "Ni"], "positions_angstrom": [[-9.522, -3.655, 5.5], [-9.522, 3.376, 5.5], [-9.131, -0.139, 5.501], [-1.668, -0.139, 5.501], [-4.406, 3.272, 5.561], [-4.406, -3.76, 5.561], [-14.246, -0.244, 5.561], [-6.784, -0.244, 5.561], [-11.643, -1.433, 5.518], [-4.18, -1.433, 5.518], [-7.01, 2.082, 5.517], [-7.01, -4.949, 5.517], [-8.054, -3.838, 6.141], [-8.054, 3.194, 6.141], [-10.6, -0.322, 6.142], [-3.137, -0.322, 6.142], [-4.153, 1.001, 6.192], [-11.616, 1.001, 6.192], [-7.038, 4.517, 6.192], [-7.038, -2.514, 6.192], [-8.333, -4.089, 7.774], [-8.333, 2.943, 7.774], [-10.321, -0.572, 7.774], [-2.858, -0.572, 7.774], [-14.023, -0.21, 7.823], [-6.56, -0.21, 7.823], [-4.633, 3.306, 7.822], [-4.633, -3.725, 7.822], [-4.654, 0.99, 8.697], [-12.117, 0.99, 8.697], [-6.54, 4.506, 8.697], [-6.54, -2.526, 8.697], [-0.946, 0.752, 8.995], [-8.397, 0.776, 9.004], [-10.228, -2.762, 8.95], [-10.258, 4.272, 8.99], [-2.806, 1.938, 9.744], [-10.295, 1.912, 9.818], [-8.379, -1.56, 9.774], [-8.368, 5.424, 9.802], [-12.179, -1.185, 10.016], [-4.769, -1.293, 9.95], [-6.461, 2.339, 10.03], [-6.515, -4.687, 10.058], [-7.919, -6.283, 11.464], [-7.867, 0.762, 11.439], [-10.653, -2.741, 11.377], [-3.303, -2.789, 11.437], [-11.753, -1.529, 11.58], [-4.347, -1.499, 11.551], [-6.825, 2.036, 11.626], [-6.948, -4.956, 11.638], [-8.024, -3.863, 12.26], [-7.81, 3.155, 12.322], [-10.817, -0.353, 12.264], [-3.291, -0.33, 11.961], [-8.369, -1.464, 12.144], [-8.304, 5.515, 12.176], [-2.896, 1.972, 12.143], [-10.453, 2.039, 12.207], [-5.641, 5.168, 12.406], [-5.743, -1.696, 12.382], [-5.407, 1.876, 12.422], [-13.061, 1.993, 12.535], [-21.694, 0.463, 14.655], [-19.037, -2.668, 14.685], [-19.41, -0.173, 14.641], [-19.951, 2.222, 14.345], [-16.877, -3.364, 14.747], [-17.212, -0.899, 14.701], [-17.625, 1.551, 14.77], [-17.959, 4.001, 14.647], [-14.74, -4.058, 14.36], [-14.983, -1.617, 14.792], [-15.382, 0.807, 14.646], [-15.693, 3.238, 14.349], [-23.488, -1.331, 14.768], [-12.77, -2.26, 14.288], [-13.11, 0.119, 14.659], [-20.859, -4.495, 14.396], [-21.164, -1.907, 14.294], [-18.271, -7.566, 14.381], [-18.652, -5.123, 14.8], [-16.446, -5.886, 14.698], [-22.199, -0.745, 16.616], [-19.642, -3.943, 16.605], [-20.004, -1.472, 16.558], [-20.33, 1.035, 16.55], [-17.352, -4.668, 16.666], [-17.751, -2.186, 16.637], [-18.129, 0.259, 16.648], [-18.541, 2.746, 16.586], [-15.089, -5.305, 16.568], [-15.5, -2.913, 16.641], [-15.872, -0.39, 16.636], [-16.222, 2.095, 16.57], [-16.64, 4.446, 16.615], [-13.273, -3.538, 16.361], [-13.618, -1.117, 16.616], [-13.994, 1.386, 16.55], [-21.841, -3.174, 16.349], [-11.41, -1.822, 16.496], [-19.245, -6.448, 16.61], [-17.024, -7.146, 16.594], [-22.738, -2.07, 18.554], [-20.126, -5.234, 18.554], [-20.5, -2.774, 18.554], [-20.873, -0.312, 18.554], [-17.888, -5.938, 18.554], [-18.261, -3.477, 18.554], [-18.634, -1.016, 18.554], [-19.007, 1.445, 18.554], [-15.649, -6.641, 18.554], [-16.022, -4.18, 18.554], [-16.395, -1.719, 18.554], [-16.768, 0.742, 18.554], [-17.141, 3.203, 18.554], [-13.783, -4.883, 18.554], [-14.156, -2.422, 18.554], [-14.529, 0.039, 18.554], [-14.902, 2.5, 18.554], [-11.917, -3.125, 18.554], [-12.29, -0.664, 18.554], [-10.051, -1.367, 18.554], [-21.743, 0.742, 20.556], [-19.131, -2.422, 20.556], [-19.504, 0.039, 20.556], [-19.878, 2.5, 20.556], [-16.892, -3.125, 20.556], [-17.266, -0.664, 20.556], [-17.639, 1.797, 20.556], [-18.012, 4.258, 20.556], [-14.654, -3.828, 20.556], [-15.027, -1.367, 20.556], [-15.4, 1.094, 20.556], [-15.773, 3.555, 20.556], [-23.609, -1.016, 20.556], [-12.788, -2.07, 20.556], [-13.161, 0.391, 20.556], [-20.997, -4.18, 20.556], [-21.37, -1.719, 20.556], [-18.385, -7.344, 20.556], [-18.758, -4.883, 20.556], [-16.519, -5.586, 20.556]]}, "structure_relaxed_by_DFT": {"cell_angstrom": [[-7.463, 7.031, 0.0], [-7.463, -7.031, 0.0], [0.0, 0.0, 26.056]], "elements": ["O", "O", "O", "O", "La", "La", "La", "La", "O", "O", "O", "O", "Si", "Si", "Si", "Si", "O", "O", "O", "O", "O", "O", "O", "O", "O", "O", "O", "O", "La", "La", "La", "La", "La", "La", "La", "La", "O", "O", "O", "O", "O", "O", "O", "O", "O", "O", "O", "O", "Si", "Si", "Si", "Si", "O", "O", "O", "O", "La", "La", "La", "La", "O", "O", "O", "O", "Ni", "Ni", "Ni", "Ni", "Ni", "Ni", "Ni", "Ni", "Ni", "Ni", "Ni", "Ni", "Ni", "Ni", "Ni", "Ni", "Ni", "Ni", "Ni", "Ni", "Ni", "Ni", "Ni", "Ni", "Ni", "Ni", "Ni", "Ni", "Ni", "Ni", "Ni", "Ni", "Ni", "Ni", "Ni", "Ni", "Ni", "Ni", "Ni", "Ni", "Ni", "Ni", "Ni", "Ni", "Ni", "Ni", "Ni", "Ni", "Ni", "Ni", "Ni", "Ni", "Ni", "Ni", "Ni", "Ni", "Ni", "Ni", "Ni", "Ni", "Ni", "Ni", "Ni", "Ni", "Ni", "Ni", "Ni", "Ni", "Ni", "Ni", "Ni", "Ni", "Ni", "Ni", "Ni", "Ni", "Ni", "Ni", "Ni", "Ni"], "positions_angstrom": [[-9.522, -3.655, 5.5], [-9.522, 3.376, 5.5], [-9.131, -0.139, 5.501], [-1.668, -0.139, 5.501], [-4.406, 3.272, 5.561], [-4.406, -3.76, 5.561], [-14.246, -0.244, 5.561], [-6.784, -0.244, 5.561], [-11.643, -1.433, 5.518], [-4.18, -1.433, 5.518], [-7.01, 2.082, 5.517], [-7.01, -4.949, 5.517], [-8.054, -3.838, 6.141], [-8.054, 3.194, 6.141], [-10.6, -0.322, 6.142], [-3.137, -0.322, 6.142], [-4.153, 1.001, 6.192], [-11.616, 1.001, 6.192], [-7.038, 4.517, 6.192], [-7.038, -2.514, 6.192], [-8.333, -4.089, 7.774], [-8.333, 2.943, 7.774], [-10.321, -0.572, 7.774], [-2.858, -0.572, 7.774], [-14.023, -0.21, 7.823], [-6.56, -0.21, 7.823], [-4.633, 3.306, 7.822], [-4.633, -3.725, 7.822], [-4.654, 0.99, 8.697], [-12.117, 0.99, 8.697], [-6.54, 4.506, 8.697], [-6.54, -2.526, 8.697], [-0.947, 0.744, 8.964], [-8.396, 0.764, 8.965], [-10.232, -2.769, 8.917], [-10.26, 4.264, 8.959], [-2.809, 1.938, 9.741], [-10.293, 1.914, 9.81], [-8.379, -1.559, 9.76], [-8.371, 5.431, 9.8], [-12.18, -1.186, 10.001], [-4.76, -1.276, 9.932], [-6.456, 2.331, 10.005], [-6.517, -4.697, 10.044], [-7.939, -6.285, 11.455], [-7.877, 0.766, 11.422], [-10.657, -2.744, 11.366], [-3.322, -2.802, 11.413], [-11.759, -1.53, 11.564], [-4.369, -1.513, 11.532], [-6.817, 2.029, 11.598], [-6.945, -4.97, 11.622], [-8.005, -3.868, 12.255], [-7.784, 3.154, 12.305], [-10.823, -0.361, 12.264], [-3.337, -0.349, 12.019], [-8.37, -1.475, 12.1], [-8.296, 5.502, 12.15], [-2.894, 1.967, 12.105], [-10.427, 2.022, 12.174], [-5.638, 5.186, 12.405], [-5.762, -1.72, 12.356], [-5.413, 1.851, 12.405], [-13.066, 1.932, 12.525], [-21.703, 0.513, 14.655], [-19.047, -2.64, 14.689], [-19.414, -0.16, 14.617], [-19.923, 2.25, 14.392], [-16.874, -3.34, 14.766], [-17.213, -0.875, 14.718], [-17.609, 1.574, 14.771], [-17.974, 4.013, 14.666], [-14.717, -4.013, 14.4], [-14.981, -1.578, 14.806], [-15.38, 0.842, 14.675], [-15.702, 3.288, 14.387], [-23.51, -1.285, 14.779], [-12.764, -2.235, 14.329], [-13.101, 0.175, 14.645], [-20.861, -4.448, 14.436], [-21.195, -1.862, 14.342], [-18.278, -7.543, 14.396], [-18.655, -5.093, 14.809], [-16.45, -5.84, 14.724], [-22.189, -0.735, 16.627], [-19.622, -3.933, 16.631], [-19.985, -1.471, 16.582], [-20.33, 1.025, 16.567], [-17.345, -4.656, 16.694], [-17.742, -2.173, 16.666], [-18.124, 0.274, 16.669], [-18.516, 2.745, 16.614], [-15.082, -5.284, 16.589], [-15.493, -2.892, 16.665], [-15.865, -0.388, 16.66], [-16.214, 2.098, 16.6], [-16.636, 4.468, 16.634], [-13.26, -3.539, 16.438], [-13.606, -1.1, 16.632], [-13.99, 1.388, 16.579], [-21.833, -3.18, 16.427], [-11.406, -1.821, 16.511], [-19.24, -6.435, 16.631], [-17.015, -7.129, 16.618], [-22.726, -2.082, 18.596], [-20.114, -5.246, 18.596], [-20.487, -2.785, 18.596], [-20.86, -0.324, 18.596], [-17.875, -5.949, 18.596], [-18.248, -3.488, 18.596], [-18.621, -1.027, 18.596], [-18.994, 1.434, 18.596], [-15.636, -6.652, 18.596], [-16.009, -4.191, 18.596], [-16.382, -1.73, 18.596], [-16.755, 0.731, 18.596], [-17.128, 3.192, 18.596], [-13.77, -4.894, 18.596], [-14.143, -2.433, 18.596], [-14.516, 0.028, 18.596], [-14.889, 2.489, 18.596], [-11.904, -3.136, 18.596], [-12.277, -0.676, 18.596], [-10.038, -1.379, 18.596], [-21.73, 0.731, 20.598], [-19.118, -2.433, 20.598], [-19.492, 0.028, 20.598], [-19.865, 2.489, 20.598], [-16.88, -3.136, 20.598], [-17.253, -0.676, 20.598], [-17.626, 1.786, 20.598], [-17.999, 4.246, 20.598], [-14.641, -3.84, 20.598], [-15.014, -1.379, 20.598], [-15.387, 1.082, 20.598], [-15.76, 3.543, 20.598], [-23.596, -1.027, 20.598], [-12.775, -2.082, 20.598], [-13.148, 0.379, 20.598], [-20.984, -4.191, 20.598], [-21.357, -1.73, 20.598], [-18.372, -7.355, 20.598], [-18.745, -4.894, 20.598], [-16.506, -5.597, 20.598]]}, "notes_on_the_results": {"warnings": ["The ceramic's top, from which the height is taken, is at its highest O, and 0.34 Å above the bare face's. Of the atoms in its outer 1 Å, 7 of 12 O have risen by 0.12 to 0.34 Å and 2 of 12 O have sunk by 0.11 to 0.13 Å. The rest have kept their heights within 0.1 Å."]}, "run_times": ["search of a film's placings with PET-MAD (144 atoms): 212 s on 16 vCPUs (AMD EPYC).", "r²SCAN+rVV10 relaxation of a slab (144 atoms): 540 s on 60 vCPUs (AMD EPYC).", "r²SCAN+rVV10 relaxation of a slab, 4 runs (64 to 80 atoms): 71 to 3,016 s each on 16 vCPUs (AMD EPYC, Intel Xeon).", "r²SCAN+rVV10 levels of a slab (144 atoms): 200 s on 60 vCPUs (AMD EPYC)."]}